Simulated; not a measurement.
{"formula": "Rb2NiS2", "space_group": "Immm", "property": "orbital make-up of the electronic states", "method": {"name": "r²SCAN+rVV10, with Löwdin's projections of the states", "program": "our DFT code", "known_error": "In our tests on 61 crystals, our DFT code and VASP agreed within 0.05 eV on a centre and 1 point on a share nine times in ten, but another choice of orbitals often changes a share by 10 to 60% of itself, and typically moves a centre by 0.1 eV, or by 0.3 for an early metal's d and 0.7 for a metal's p."}, "notes": ["Our DFT code projects the states on free atoms' orbitals, made orthogonal by Löwdin's method, and our own script averages over energy, so counts and shares are approximate.", "A shell's centre is the mean energy of the middle 80% of its filled states, over all its element's atoms, and its marks are the means around their 10% and 90% points. Its count includes its share of the bonds, so a formally empty shell has one too.", "Energies are from the valence-band top, and states are counted down to −12 eV, or −17 for Rb 4p and S 3p. A shell may have gaps between its marks, so its centre is a mean and needn't be a level. Weight in a distant band can pull a mark far out, and the centre too.", "The shares of the highest filled and the lowest empty state are means over any states that are degenerate with them. Those within 0.3 eV can differ, since a flatter band nearby can outweigh that state.", "The rest of the states lies in shells that aren't named, such as most elements' outer s, or in no orbital, as between the atoms. Most metals' empty p shells aren't projected on, so their neighbours' counts and shares take in part of that weight.", "These states are calculated without spin–orbit coupling, which would split Rb 4p."], "caution": "The crystal's structure or ground state is in some doubt; see the notes after the results.", "structure": {"cell": {"a": 3.436, "b": 7.238, "c": 9.772}, "sites": [["Rb", "4i", 0, 0, 0.3104], ["Ni", "2b", 0, 0.5, 0.5], ["S", "4g", 0, 0.1997, 0]], "relaxed_in": "r²SCAN+rVV10", "starting_structure": "a calculated one from the Alexandria database"}, "values": {"filled_shells": {"Rb 4p": {"electrons_per_atom": 6.0, "centre_eV": -11.77, "lower_mark_eV": -12.5, "upper_mark_eV": -11.4}, "Ni 3d": {"electrons_per_atom": 8.8, "centre_eV": -1.36, "lower_mark_eV": -3.7, "upper_mark_eV": -0.3}, "S 3p": {"electrons_per_atom": 5.0, "centre_eV": -2.97, "lower_mark_eV": -4.8, "upper_mark_eV": -1.0}}, "shares_within_0.3_eV_of_the_valence_band_top_percent": {"Ni 3d": 69, "S 3p": 28, "the rest": 4}, "shares_within_0.3_eV_of_the_conduction_band_bottom_percent": {"Ni 3d": 46, "S 3p": 39, "the rest": 15}, "shares_of_the_highest_filled_state_percent": {"Ni 3d": 67, "S 3p": 32, "the rest": 2}, "shares_of_the_lowest_empty_state_percent": {"Ni 3d": 49, "S 3p": 33, "the rest": 18}}, "ground_state": {"method": "r²SCAN+rVV10", "program": "our DFT code", "energy_above_hull_meV_per_atom": 3, "magnetic_order": "none"}, "notes_on_the_results": {"notes": ["The highest energy at which Rb 4p holds most of the states is −11.24 eV, and the next band begins 5.70 eV above that.", "The remaining notes are on the crystal's structure and ground state.", "Learned potentials relaxed some other structures of this formula and put them higher, and DFT didn't calculate them, so one may still be lower.", "At its size, the gap in r²SCAN+rVV10 is typically 20 to 40% too narrow, by our tests, and can be under half the real one."]}, "run_times": {"this_property": ["Our DFT code, r²SCAN+rVV10 single point with density of states (5 atoms, 10×10×10 k-mesh, 18×18×18 k-mesh for the density of states): 26 s on 16 vCPUs (Intel Xeon)."]}}